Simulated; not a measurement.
{"formula": "YVO4", "space_group": "I4_1/amd", "property": "the gap and the moments in HISS, a hybrid with two range separations", "method": {"name": "a middle-range hybrid, starting from the crystal as relaxed in r²SCAN", "program": "dft", "run_in": "HISS", "in_general": "HISS has exact exchange only at middle range (Lucero et al., 2012). Spin–orbit coupling and zero-point motion are left out. Allowing for those, in our tests it usually beat HSE06 in main-group semiconductors above 1.5 eV (tetrahedral ones mostly within 0.3), copper and silver halides, and wide-gap ionic crystals, though there it stays too narrow. Narrower gaps were too wide, and transition-metal oxides' by up to 3 eV. The DFT code gives the levels and the moments, and our own scripts find the band edges among them.", "caveats": ["The authors of HISS fitted its three parameters partly to the band gaps of a small set of solids, and this crystal may have been among them."]}, "notes": ["The DFT code calculated the crystal as relaxed in r²SCAN, with no atom moved, in HISS, which has exact exchange only at middle range, on PBE: at most 36%, where two electrons are 0.8 Å apart, and none where they meet or are far apart."], "structure": {"origin_choice": 2, "cell": {"a": 7.129, "c": 6.284}, "sites": [["Y", "4a", 0, 0.75, 0.125], ["V", "4b", 0, 0.25, 0.375], ["O", "16h", 0, 0.066, 0.2014]], "relaxed_in": "r²SCAN", "starting_structure": "a measured one from the Crystallography Open Database"}, "values": {"band_gap_by_HISS_in_eV": 5.21, "excess_of_the_least_direct_gap_over_the_band_gap_by_HISS_in_eV": 0}, "notes_on_the_results": {"notes": ["Band gap (HISS): 5.21 eV, direct, at Γ. r²SCAN's own gap is 3.34 eV, and direct."]}, "run_times": {"this_calculation": ["HISS single point with band energies (12 atoms, 32 k-points, bands at 1 k-point): 21 s on 16 vCPUs (AMD EPYC)."]}}